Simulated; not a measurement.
{"material": "amorphous MgO on GaAs", "family": "amorphous insulators on silicon, germanium and other cubic channels", "design": {"channel": "GaAs", "host": "Mg", "guest": null, "share": 0.4, "nitrogen": 0}, "what": "one periodic stack of amorphous MgO and GaAs(001), with two interfaces", "formula": "Ga48Mg83As40O95", "method": "A stack is periodic, with two abrupt interfaces on GaAs(001), and has no native oxide, interlayer, hydrogen or fixed charge. Both of the channel's faces end in Ga. The insulator has just enough extra anions to take the electrons of the faces' cut bonds. The insulator was melted and quenched between the faces by the learned potential PET-MAD, with every mass set to 25 u, under restraints that keep the channel whole, its back bonds free of anions, the anions apart and the film unpolarised. Then r²SCAN relaxed it for up to about eight steps at one k-point, with the channel's inner planes held, and lined up the two sides by the potentials at their atoms. The insulator's edges are medians over 6 cells of the glass alone, which PET-MAD quenched and r²SCAN relaxed. They are from PBE0 with 1/ε∞ of exact exchange, in one snapshot of PET-MAD's zero-point and 300 K vibrations. The channel's edges are HSE06's at r²SCAN's lattice, with the valence edge raised as spin–orbit coupling raises r²SCAN's. The code is our DFT code, but for the channel's lattice and spin–orbit shift and the glass's ε∞, which are VASP's.", "check_against_measurements": {"summary": "This method failed its check, against internal photoemission from one group on 12 channels and photoemission from seven groups on silicon. Between channels, a change in the insulator's conduction edge over the channel's valence edge was 0.68 eV off (root mean square), where 0.5 was allowed and predicting no change gives 0.70. A change of insulator was 0.69 eV off for electrons, against 0.64, and 0.87 for holes, against 0.92. Without silica, both were about twice as far off as predicting no change. Against internal photoemission, the conduction edges of insulators other than silica lay 0.5 eV too low on silicon, on average, and 0.5 eV too high on germanium. Barriers for holes were 0.7 eV too high on average, and Al₂O₃'s and HfO₂'s on silicon 0.9 to 2.3 eV too high. Nine of the alloy channels weren't compared, SiGe among them. The channel's gap, which the barrier for electrons subtracts, is unchecked, as are the density, the permittivity and the bonds.", "properties": {}}, "caveats": ["The potential feels no long-range field, and it sets where the ions near the interface end up, and so the interface's dipole. Melting eight pairs again in r²SCAN moved their mean barriers by up to 0.7 eV, and the standard errors leave that out.", "A stack has a gap if r²SCAN gives it over 0.3 eV at its one k-point. The others are averaged in, and the mean is unsound if they are the majority.", "By our own rule, a cell is partly crystallised if its cations' strongest Bragg peak is over half a perfect crystal's. Glassy ones have 0.15 to 0.4 of it, and some lie between.", "The hybrid's gaps of these glasses can miss those of real films by about 2 eV either way. Silica's is 9.9 eV against a measured 8.9 (Afanas'ev and Stesmans, 2000)."], "this_stack": {"electron_barrier_ev": 1.638, "hole_barrier_ev": 2.791, "r2scan_gap_at_one_k_point_ev": 1.728}, "mean_of_all_stacks": {"electron_barrier_ev": 1.651, "hole_barrier_ev": 2.778, "percent_with_a_gap": 100.0}, "partly_crystallised": false, "strongest_bragg_peak_of_the_cations": 0.152, "mean_atom_of_the_channel_faces": {"bonds_to_insulator_anions": 2.0, "bonds_to_insulator_cations": 0.562, "bonds_along_the_face": 0.0, "share_with_under_four_bonds": 0.0}, "largest_force_left_ev_angstrom": 0.077, "quench_ps": 14.4, "structure_from_learned_potential": {"lattice_angstrom": [[11.336, 0.0, 0.0], [0.0, 11.336, 0.0], [0.0, 0.0, 32.421]], "sites_fractional": [["Ga", 0.98, 0.9818, 0.441], ["Ga", 0.2493, 0.2725, 0.4367], ["Ga", 0.0264, 0.519, 0.4403], ["Ga", 0.2401, 0.7387, 0.4373], ["Ga", 0.5411, 0.0076, 0.4458], ["Ga", 0.7423, 0.2424, 0.437], ["Ga", 0.4707, 0.489, 0.4337], ["Ga", 0.7639, 0.7625, 0.4363], ["As", 0.12, 0.381, 0.3926], ["As", 0.3785, 0.1205, 0.3992], ["As", 0.1263, 0.8815, 0.3966], ["As", 0.3685, 0.6282, 0.3906], ["As", 0.6234, 0.377, 0.394], ["As", 0.8757, 0.1227, 0.3952], ["As", 0.6292, 0.8768, 0.3937], ["As", 0.8821, 0.6259, 0.3935], ["Ga", 0.9974, 0.2494, 0.35], ["Ga", 0.2542, 0.0039, 0.3517], ["Ga", 0.0035, 0.7533, 0.3502], ["Ga", 0.248, 0.5009, 0.3479], ["Ga", 0.4975, 0.2466, 0.3512], ["Ga", 0.7521, 0.0007, 0.3491], ["Ga", 0.5009, 0.7517, 0.3495], ["Ga", 0.752, 0.5016, 0.3504], ["As", 0.125, 0.125, 0.306], ["As", 0.375, 0.375, 0.306], ["As", 0.125, 0.625, 0.306], ["As", 0.375, 0.875, 0.306], ["As", 0.625, 0.125, 0.306], ["As", 0.875, 0.375, 0.306], ["As", 0.625, 0.625, 0.306], ["As", 0.875, 0.875, 0.306], ["Ga", 0.0, 0.0, 0.2623], ["Ga", 0.25, 0.25, 0.2623], ["Ga", 0.0, 0.5, 0.2623], ["Ga", 0.25, 0.75, 0.2623], ["Ga", 0.5, 0.0, 0.2623], ["Ga", 0.75, 0.25, 0.2623], ["Ga", 0.5, 0.5, 0.2623], ["Ga", 0.75, 0.75, 0.2623], ["As", 0.125, 0.375, 0.2185], ["As", 0.375, 0.125, 0.2185], ["As", 0.125, 0.875, 0.2185], ["As", 0.375, 0.625, 0.2185], ["As", 0.625, 0.375, 0.2185], ["As", 0.875, 0.125, 0.2185], ["As", 0.625, 0.875, 0.2185], ["As", 0.875, 0.625, 0.2185], ["Ga", 0.0, 0.25, 0.1748], ["Ga", 0.25, 0.0, 0.1748], ["Ga", 0.0, 0.75, 0.1748], ["Ga", 0.25, 0.5, 0.1748], ["Ga", 0.5, 0.25, 0.1748], ["Ga", 0.75, 0.0, 0.1748], ["Ga", 0.5, 0.75, 0.1748], ["Ga", 0.75, 0.5, 0.1748], ["As", 0.125, 0.125, 0.1311], ["As", 0.375, 0.375, 0.1311], ["As", 0.125, 0.625, 0.1311], ["As", 0.375, 0.875, 0.1311], ["As", 0.625, 0.125, 0.1311], ["As", 0.875, 0.375, 0.1311], ["As", 0.625, 0.625, 0.1311], ["As", 0.875, 0.875, 0.1311], ["Ga", 0.0068, 0.9975, 0.0856], ["Ga", 0.243, 0.253, 0.0888], ["Ga", 0.9961, 0.5038, 0.0864], ["Ga", 0.241, 0.7576, 0.0872], ["Ga", 0.5038, 0.997, 0.089], ["Ga", 0.7507, 0.2529, 0.0858], ["Ga", 0.4999, 0.5073, 0.0877], ["Ga", 0.7505, 0.7449, 0.0848], ["As", 0.1173, 0.375, 0.0424], ["As", 0.3773, 0.1294, 0.0502], ["As", 0.1288, 0.8789, 0.0359], ["As", 0.3708, 0.6376, 0.0466], ["As", 0.6323, 0.3924, 0.0425], ["As", 0.8857, 0.1275, 0.0423], ["As", 0.6198, 0.8718, 0.0424], ["As", 0.8815, 0.6249, 0.0365], ["Ga", 0.9876, 0.2651, 0.9928], ["Ga", 0.2752, 0.0119, 0.9992], ["Ga", 0.9813, 0.7724, 0.989], ["Ga", 0.2633, 0.4953, 0.0069], ["Ga", 0.4781, 0.2794, 0.011], ["Ga", 0.7715, 0.9817, 0.0052], ["Ga", 0.469, 0.7718, 0.9972], ["Ga", 0.7752, 0.4827, 0.9908], ["O", 0.2389, 0.4649, 0.7285], ["O", 0.0424, 0.3337, 0.5549], ["O", 0.1363, 0.232, 0.7454], ["O", 0.2075, 0.4384, 0.6291], ["Mg", 0.9221, 0.5632, 0.7448], ["O", 0.7695, 0.0439, 0.6403], ["Mg", 0.4781, 0.4982, 0.5347], ["Mg", 0.9459, 0.4805, 0.5555], ["O", 0.2872, 0.5263, 0.5394], ["O", 0.2319, 0.1131, 0.9582], ["Mg", 0.4867, 0.6998, 0.737], ["Mg", 0.7069, 0.2221, 0.9476], ["O", 0.4048, 0.9196, 0.9727], ["Mg", 0.134, 0.2709, 0.6066], ["Mg", 0.9613, 0.225, 0.5119], ["Mg", 0.4856, 0.2461, 0.474], ["O", 0.3215, 0.752, 0.7273], ["O", 0.8478, 0.1547, 0.7979], ["Mg", 0.7994, 0.8465, 0.8466], ["O", 0.5311, 0.9008, 0.4875], ["O", 0.9263, 0.4879, 0.683], ["Mg", 0.6709, 0.5043, 0.7098], ["Mg", 0.9068, 0.3969, 0.9194], ["O", 0.1228, 0.6417, 0.4599], ["Mg", 0.3635, 0.3524, 0.6113], ["O", 0.3762, 0.366, 0.4541], ["Mg", 0.4532, 0.195, 0.5511], ["Mg", 0.1959, 0.6332, 0.7322], ["O", 0.9245, 0.7618, 0.7459], ["Mg", 0.1186, 0.4039, 0.7669], ["O", 0.5898, 0.1349, 0.8096], ["Mg", 0.0762, 0.5368, 0.6526], ["Mg", 0.4622, 0.0522, 0.8382], ["Mg", 0.9806, 0.2176, 0.7681], ["Mg", 0.5349, 0.0385, 0.9545], ["Mg", 0.5326, 0.2941, 0.7973], ["Mg", 0.0403, 0.7396, 0.5889], ["O", 0.8826, 0.2897, 0.8702], ["O", 0.0283, 0.7245, 0.9368], ["O", 0.1174, 0.6895, 0.6798], ["O", 0.615, 0.7963, 0.7111], ["Mg", 0.8605, 0.6452, 0.8906], ["Mg", 0.8494, 0.4121, 0.8259], ["O", 0.687, 0.3348, 0.7077], ["O", 0.1836, 0.8755, 0.8025], ["Mg", 0.8643, 0.1619, 0.6021], ["Mg", 0.2744, 0.8931, 0.5878], ["O", 0.4226, 0.3637, 0.667], ["O", 0.3675, 0.3761, 0.9861], ["O", 0.7791, 0.5183, 0.9349], ["Mg", 0.7504, 0.7658, 0.7499], ["Mg", 0.1035, 0.092, 0.9185], ["O", 0.6419, 0.2882, 0.8952], ["Mg", 0.485, 0.5255, 0.6555], ["Mg", 0.6403, 0.153, 0.6244], ["O", 0.4647, 0.0629, 0.8991], ["O", 0.6831, 0.0401, 0.7307], ["O", 0.7702, 0.5205, 0.5552], ["Mg", 0.9468, 0.7003, 0.4869], ["O", 0.3412, 0.3335, 0.9003], ["Mg", 0.6144, 0.9584, 0.6777], ["O", 0.1549, 0.3836, 0.8256], ["Mg", 0.4797, 0.236, 0.9087], ["Mg", 0.4021, 0.4364, 0.7476], ["Mg", 0.3083, 0.897, 0.7592], ["O", 0.0432, 0.7599, 0.5286], ["Mg", 0.7127, 0.6946, 0.542], ["O", 0.0135, 0.5021, 0.8856], ["Mg", 0.8299, 0.9773, 0.5158], ["O", 0.2353, 0.5283, 0.9529], ["O", 0.0823, 0.6017, 0.7782], ["O", 0.8593, 0.8727, 0.9772], ["O", 0.9512, 0.5153, 0.4917], ["O", 0.5166, 0.1076, 0.6644], ["Mg", 0.0599, 0.3135, 0.8683], ["Mg", 0.2875, 0.5821, 0.5979], ["Mg", 0.0761, 0.9992, 0.6354], ["O", 0.4468, 0.2567, 0.7466], ["O", 0.5262, 0.5634, 0.4783], ["Mg", 0.9223, 0.1038, 0.8587], ["O", 0.3952, 0.1166, 0.5006], ["Mg", 0.7187, 0.2068, 0.8469], ["Mg", 0.6638, 0.4618, 0.8898], ["Mg", 0.5684, 0.7121, 0.9035], ["O", 0.213, 0.7316, 0.585], ["Mg", 0.2038, 0.6806, 0.5228], ["Mg", 0.6894, 0.2167, 0.5274], ["O", 0.2169, 0.9863, 0.5418], ["O", 0.4469, 0.8111, 0.8712], ["Mg", 0.5426, 0.8124, 0.8182], ["O", 0.3159, 0.7762, 0.4868], ["Mg", 0.3371, 0.0704, 0.6691], ["O", 0.3213, 0.1464, 0.82], ["O", 0.5933, 0.1162, 0.5689], ["O", 0.4137, 0.4146, 0.8097], ["O", 0.836, 0.1348, 0.5436], ["O", 0.0001, 0.9839, 0.69], ["O", 0.5474, 0.3239, 0.5237], ["Mg", 0.0328, 0.7731, 0.7933], ["O", 0.8409, 0.3264, 0.9729], ["O", 0.7508, 0.5892, 0.7529], ["Mg", 0.5948, 0.9428, 0.5675], ["O", 0.9016, 0.2125, 0.7125], ["O", 0.5061, 0.5405, 0.7169], ["Mg", 0.3674, 0.9227, 0.9109], ["O", 0.8725, 0.8681, 0.4627], ["Mg", 0.303, 0.3126, 0.8413], ["O", 0.5448, 0.6712, 0.5494], ["O", 0.734, 0.7805, 0.8974], ["Mg", 0.2006, 0.3801, 0.5294], ["O", 0.7679, 0.5473, 0.8503], ["O", 0.9916, 0.9087, 0.5939], ["O", 0.2432, 0.6295, 0.8623], ["O", 0.2446, 0.9364, 0.6442], ["O", 0.9859, 0.5809, 0.6026], ["O", 0.0912, 0.1458, 0.8595], ["Mg", 0.2782, 0.7939, 0.8481], ["O", 0.7641, 0.6701, 0.4838], ["Mg", 0.1969, 0.0299, 0.8362], ["Mg", 0.7718, 0.2776, 0.7561], ["O", 0.802, 0.3113, 0.4846], ["Mg", 0.5109, 0.0601, 0.7531], ["O", 0.9582, 0.7697, 0.8496], ["Mg", 0.8164, 0.8922, 0.6112], ["O", 0.6893, 0.3627, 0.8036], ["O", 0.3456, 0.0375, 0.7281], ["Mg", 0.4, 0.513, 0.931], ["Mg", 0.726, 0.0253, 0.7928], ["Mg", 0.8012, 0.9402, 0.92], ["Mg", 0.066, 0.1652, 0.6906], ["Mg", 0.4889, 0.7282, 0.4953], ["Mg", 0.2348, 0.1415, 0.5212], ["O", 0.1625, 0.258, 0.4853], ["Mg", 0.8348, 0.3329, 0.674], ["Mg", 0.8389, 0.0572, 0.6969], ["O", 0.7519, 0.8668, 0.5533], ["O", 0.2223, 0.2015, 0.6604], ["O", 0.394, 0.6664, 0.6383], ["Mg", 0.1342, 0.6016, 0.915], ["O", 0.2898, 0.2556, 0.5674], ["O", 0.6133, 0.8536, 0.6244], ["Mg", 0.9806, 0.8072, 0.6917], ["O", 0.7037, 0.851, 0.7992], ["O", 0.4904, 0.4576, 0.5953], ["O", 0.7081, 0.0466, 0.9563], ["O", 0.7712, 0.0201, 0.8602], ["Mg", 0.4118, 0.5664, 0.8392], ["O", 0.8453, 0.7616, 0.6524], ["Mg", 0.487, 0.7541, 0.5974], ["O", 0.4499, 0.9337, 0.7933], ["Mg", 0.6729, 0.7322, 0.6603], ["Mg", 0.2582, 0.3553, 0.683], ["O", 0.5165, 0.5469, 0.887], ["O", 0.4858, 0.6742, 0.9547], ["O", 0.7511, 0.2951, 0.6191], ["O", 0.2098, 0.9187, 0.8866], ["O", 0.9955, 0.0417, 0.4944], ["Mg", 0.7719, 0.4894, 0.4938], ["O", 0.513, 0.6533, 0.7983], ["O", 0.6776, 0.5586, 0.6491], ["O", 0.0137, 0.1666, 0.6291], ["Mg", 0.6592, 0.5503, 0.8021], ["Mg", 0.112, 0.5476, 0.835], ["Mg", 0.0458, 0.8517, 0.8945], ["O", 0.6305, 0.1412, 0.4647], ["Mg", 0.0615, 0.9287, 0.5369], ["Mg", 0.244, 0.294, 0.9484], ["Mg", 0.3722, 0.9401, 0.5125], ["O", 0.431, 0.8922, 0.5673], ["O", 0.5389, 0.2072, 0.9656], ["O", 0.0606, 0.277, 0.9398], ["Mg", 0.2733, 0.7709, 0.6667], ["O", 0.965, 0.9966, 0.9087], ["Mg", 0.5326, 0.262, 0.6947], ["Mg", 0.2938, 0.1742, 0.7594], ["O", 0.9381, 0.392, 0.7743], ["Mg", 0.8524, 0.5918, 0.6406], ["Mg", 0.6664, 0.4427, 0.5978]]}, "structure_after_r2scan": {"lattice_angstrom": [[11.336, 0.0, 0.0], [0.0, 11.336, 0.0], [0.0, 0.0, 32.421]], "sites_fractional": [["Ga", 0.9765, 0.9758, 0.4408], ["Ga", 0.25, 0.2652, 0.4374], ["Ga", 0.0264, 0.5124, 0.4404], ["Ga", 0.2388, 0.7339, 0.4378], ["Ga", 0.5403, 0.0014, 0.4444], ["Ga", 0.7411, 0.2369, 0.4368], ["Ga", 0.4687, 0.4855, 0.4349], ["Ga", 0.7613, 0.7553, 0.4364], ["As", 0.1215, 0.3758, 0.3928], ["As", 0.3768, 0.1149, 0.3993], ["As", 0.125, 0.8774, 0.3969], ["As", 0.3681, 0.6252, 0.391], ["As", 0.6232, 0.3756, 0.3946], ["As", 0.8756, 0.1195, 0.395], ["As", 0.6298, 0.8719, 0.3929], ["As", 0.8819, 0.6211, 0.3934], ["Ga", 0.9969, 0.2476, 0.3501], ["Ga", 0.2515, 0.0008, 0.3517], ["Ga", 0.0021, 0.7512, 0.3506], ["Ga", 0.2469, 0.4992, 0.3483], ["Ga", 0.4959, 0.2448, 0.352], ["Ga", 0.7511, 0.9989, 0.3491], ["Ga", 0.499, 0.7493, 0.3497], ["Ga", 0.7506, 0.4996, 0.3505], ["As", 0.125, 0.125, 0.306], ["As", 0.375, 0.375, 0.306], ["As", 0.125, 0.625, 0.306], ["As", 0.375, 0.875, 0.306], ["As", 0.625, 0.125, 0.306], ["As", 0.875, 0.375, 0.306], ["As", 0.625, 0.625, 0.306], ["As", 0.875, 0.875, 0.306], ["Ga", 0.0, 0.0, 0.2623], ["Ga", 0.25, 0.25, 0.2623], ["Ga", 0.0, 0.5, 0.2623], ["Ga", 0.25, 0.75, 0.2623], ["Ga", 0.5, 0.0, 0.2623], ["Ga", 0.75, 0.25, 0.2623], ["Ga", 0.5, 0.5, 0.2623], ["Ga", 0.75, 0.75, 0.2623], ["As", 0.125, 0.375, 0.2185], ["As", 0.375, 0.125, 0.2185], ["As", 0.125, 0.875, 0.2185], ["As", 0.375, 0.625, 0.2185], ["As", 0.625, 0.375, 0.2185], ["As", 0.875, 0.125, 0.2185], ["As", 0.625, 0.875, 0.2185], ["As", 0.875, 0.625, 0.2185], ["Ga", 0.0, 0.25, 0.1748], ["Ga", 0.25, 0.0, 0.1748], ["Ga", 0.0, 0.75, 0.1748], ["Ga", 0.25, 0.5, 0.1748], ["Ga", 0.5, 0.25, 0.1748], ["Ga", 0.75, 0.0, 0.1748], ["Ga", 0.5, 0.75, 0.1748], ["Ga", 0.75, 0.5, 0.1748], ["As", 0.125, 0.125, 0.1311], ["As", 0.375, 0.375, 0.1311], ["As", 0.125, 0.625, 0.1311], ["As", 0.375, 0.875, 0.1311], ["As", 0.625, 0.125, 0.1311], ["As", 0.875, 0.375, 0.1311], ["As", 0.625, 0.625, 0.1311], ["As", 0.875, 0.875, 0.1311], ["Ga", 0.0067, 0.998, 0.0855], ["Ga", 0.2438, 0.2518, 0.0886], ["Ga", 0.9963, 0.5033, 0.086], ["Ga", 0.2413, 0.7573, 0.0873], ["Ga", 0.5047, 0.9956, 0.089], ["Ga", 0.7526, 0.2514, 0.0858], ["Ga", 0.5003, 0.5069, 0.0876], ["Ga", 0.7518, 0.7433, 0.0845], ["As", 0.1162, 0.3716, 0.0426], ["As", 0.379, 0.1282, 0.0505], ["As", 0.13, 0.8799, 0.0366], ["As", 0.3696, 0.6345, 0.0468], ["As", 0.6342, 0.3914, 0.043], ["As", 0.8855, 0.1267, 0.0417], ["As", 0.6188, 0.869, 0.0423], ["As", 0.8817, 0.6233, 0.0361], ["Ga", 0.9883, 0.2637, 0.9913], ["Ga", 0.2765, 0.0121, 0.9995], ["Ga", 0.9837, 0.773, 0.9903], ["Ga", 0.2638, 0.4899, 0.0074], ["Ga", 0.4808, 0.2776, 0.0114], ["Ga", 0.7716, 0.9788, 0.0055], ["Ga", 0.4668, 0.7681, 0.9977], ["Ga", 0.7735, 0.48, 0.9902], ["O", 0.241, 0.4678, 0.7308], ["O", 0.0385, 0.3257, 0.5549], ["O", 0.1393, 0.2394, 0.742], ["O", 0.1989, 0.4314, 0.6314], ["Mg", 0.9243, 0.5607, 0.7459], ["O", 0.7667, 0.0372, 0.6408], ["Mg", 0.4748, 0.4879, 0.5365], ["Mg", 0.9439, 0.4732, 0.5561], ["O", 0.2836, 0.5195, 0.5398], ["O", 0.2304, 0.1158, 0.9597], ["Mg", 0.4888, 0.6981, 0.7379], ["Mg", 0.708, 0.2187, 0.9479], ["O", 0.4038, 0.9163, 0.9734], ["Mg", 0.1301, 0.2669, 0.6067], ["Mg", 0.9595, 0.2169, 0.5112], ["Mg", 0.4865, 0.2402, 0.4741], ["O", 0.3243, 0.7501, 0.7271], ["O", 0.8507, 0.1501, 0.7966], ["Mg", 0.8011, 0.8414, 0.8474], ["O", 0.5249, 0.8931, 0.4849], ["O", 0.9209, 0.4847, 0.6829], ["Mg", 0.6762, 0.4953, 0.7097], ["Mg", 0.9033, 0.3951, 0.9183], ["O", 0.1212, 0.6361, 0.4591], ["Mg", 0.3539, 0.3324, 0.6195], ["O", 0.3772, 0.3587, 0.4531], ["Mg", 0.454, 0.202, 0.5525], ["Mg", 0.1979, 0.6336, 0.7335], ["O", 0.9249, 0.7613, 0.747], ["Mg", 0.1254, 0.4101, 0.7701], ["O", 0.591, 0.1284, 0.8114], ["Mg", 0.0711, 0.5351, 0.6533], ["Mg", 0.4615, 0.047, 0.8394], ["Mg", 0.9751, 0.2309, 0.7651], ["Mg", 0.5357, 0.0345, 0.9556], ["Mg", 0.5295, 0.2878, 0.7992], ["Mg", 0.0374, 0.7347, 0.5878], ["O", 0.8822, 0.2861, 0.8692], ["O", 0.0418, 0.7287, 0.9399], ["O", 0.1163, 0.6855, 0.6808], ["O", 0.6172, 0.8009, 0.7125], ["Mg", 0.8579, 0.6352, 0.8881], ["Mg", 0.8439, 0.4014, 0.8218], ["O", 0.6824, 0.3249, 0.7044], ["O", 0.1843, 0.8739, 0.8029], ["Mg", 0.866, 0.1551, 0.6016], ["Mg", 0.2757, 0.8828, 0.5868], ["O", 0.4094, 0.3648, 0.6754], ["O", 0.3726, 0.3759, 0.9866], ["O", 0.7743, 0.515, 0.9345], ["Mg", 0.7518, 0.761, 0.751], ["Mg", 0.1078, 0.0877, 0.9183], ["O", 0.6422, 0.2834, 0.8952], ["Mg", 0.4822, 0.5173, 0.6571], ["Mg", 0.6415, 0.1523, 0.6242], ["O", 0.4654, 0.058, 0.9002], ["O", 0.6851, 0.0546, 0.7322], ["O", 0.7691, 0.5123, 0.5552], ["Mg", 0.9456, 0.693, 0.4863], ["O", 0.3429, 0.3278, 0.9003], ["Mg", 0.6142, 0.9584, 0.6773], ["O", 0.1562, 0.3853, 0.8285], ["Mg", 0.4801, 0.231, 0.9094], ["Mg", 0.4068, 0.4295, 0.744], ["Mg", 0.3093, 0.8933, 0.7597], ["O", 0.0405, 0.7557, 0.5276], ["Mg", 0.7097, 0.6842, 0.5422], ["O", 0.0075, 0.5079, 0.8876], ["Mg", 0.8282, 0.967, 0.5162], ["O", 0.2325, 0.5142, 0.9528], ["O", 0.0876, 0.6053, 0.78], ["O", 0.8588, 0.8686, 0.9781], ["O", 0.951, 0.5084, 0.4917], ["O", 0.5135, 0.1051, 0.6625], ["Mg", 0.0595, 0.3097, 0.8692], ["Mg", 0.2812, 0.5717, 0.5988], ["Mg", 0.0768, 0.9903, 0.634], ["O", 0.4526, 0.2431, 0.7482], ["O", 0.5168, 0.5608, 0.48], ["Mg", 0.9249, 0.1012, 0.8587], ["O", 0.3954, 0.1158, 0.5024], ["Mg", 0.7201, 0.2029, 0.8472], ["Mg", 0.6608, 0.4568, 0.8894], ["Mg", 0.5682, 0.7066, 0.9042], ["O", 0.2093, 0.7233, 0.5848], ["Mg", 0.2003, 0.6735, 0.5229], ["Mg", 0.6896, 0.209, 0.5273], ["O", 0.2168, 0.9808, 0.5421], ["O", 0.4478, 0.8077, 0.8722], ["Mg", 0.5434, 0.808, 0.8192], ["O", 0.3102, 0.7721, 0.4875], ["Mg", 0.3357, 0.0628, 0.6688], ["O", 0.3222, 0.1434, 0.8198], ["O", 0.5908, 0.1126, 0.5693], ["O", 0.4129, 0.4104, 0.8084], ["O", 0.8347, 0.1253, 0.5434], ["O", 0.0031, 0.9773, 0.6891], ["O", 0.5515, 0.321, 0.5223], ["Mg", 0.0345, 0.7717, 0.7941], ["O", 0.8406, 0.3251, 0.9727], ["O", 0.7522, 0.5857, 0.7525], ["Mg", 0.5921, 0.9386, 0.5699], ["O", 0.9014, 0.2059, 0.7109], ["O", 0.5141, 0.5404, 0.7177], ["Mg", 0.3686, 0.9181, 0.9117], ["O", 0.8692, 0.862, 0.4619], ["Mg", 0.3028, 0.3101, 0.8417], ["O", 0.5437, 0.6551, 0.552], ["O", 0.735, 0.7735, 0.8975], ["Mg", 0.1973, 0.3737, 0.5304], ["O", 0.7637, 0.536, 0.8486], ["O", 0.9877, 0.9038, 0.5928], ["O", 0.2425, 0.6282, 0.8642], ["O", 0.2458, 0.9289, 0.6432], ["O", 0.9825, 0.5774, 0.6023], ["O", 0.0931, 0.1432, 0.8599], ["Mg", 0.2787, 0.791, 0.8489], ["O", 0.7625, 0.6616, 0.4836], ["Mg", 0.1972, 0.0276, 0.8361], ["Mg", 0.7433, 0.2307, 0.7512], ["O", 0.8031, 0.3028, 0.4844], ["Mg", 0.5081, 0.0589, 0.7552], ["O", 0.9598, 0.7657, 0.8508], ["Mg", 0.8143, 0.885, 0.6114], ["O", 0.6879, 0.3507, 0.7995], ["O", 0.3431, 0.0337, 0.7281], ["Mg", 0.3998, 0.5111, 0.932], ["Mg", 0.7279, 0.0187, 0.7955], ["Mg", 0.8041, 0.9354, 0.9206], ["Mg", 0.0674, 0.1555, 0.6898], ["Mg", 0.4812, 0.7231, 0.4991], ["Mg", 0.2362, 0.1378, 0.5233], ["O", 0.1628, 0.2515, 0.4857], ["Mg", 0.8345, 0.3276, 0.6738], ["Mg", 0.8436, 0.0498, 0.6958], ["O", 0.7468, 0.8581, 0.5536], ["O", 0.2277, 0.1985, 0.6583], ["O", 0.3906, 0.6561, 0.6382], ["Mg", 0.1341, 0.5991, 0.9169], ["O", 0.2865, 0.2524, 0.5688], ["O", 0.6094, 0.8481, 0.6256], ["Mg", 0.9804, 0.8015, 0.6924], ["O", 0.7043, 0.8465, 0.8], ["O", 0.4863, 0.4297, 0.5983], ["O", 0.7095, 0.0428, 0.9564], ["O", 0.7751, 0.0152, 0.8601], ["Mg", 0.4107, 0.5607, 0.8392], ["O", 0.8431, 0.7567, 0.6533], ["Mg", 0.487, 0.7443, 0.5986], ["O", 0.4498, 0.9292, 0.7942], ["Mg", 0.6706, 0.7282, 0.6622], ["Mg", 0.2403, 0.3489, 0.6881], ["O", 0.5142, 0.542, 0.8874], ["O", 0.4832, 0.6696, 0.9553], ["O", 0.7557, 0.2896, 0.618], ["O", 0.2116, 0.9188, 0.887], ["O", 0.9935, 0.035, 0.4938], ["Mg", 0.7719, 0.4803, 0.494], ["O", 0.513, 0.6503, 0.7991], ["O", 0.6748, 0.5545, 0.6485], ["O", 0.015, 0.1575, 0.6288], ["Mg", 0.6556, 0.5412, 0.7999], ["Mg", 0.1081, 0.5488, 0.8371], ["Mg", 0.0484, 0.8488, 0.8957], ["O", 0.6294, 0.1348, 0.4631], ["Mg", 0.0615, 0.9239, 0.5361], ["Mg", 0.2436, 0.2981, 0.9484], ["Mg", 0.372, 0.9384, 0.5121], ["O", 0.4322, 0.8771, 0.5652], ["O", 0.5408, 0.2036, 0.9662], ["O", 0.0597, 0.2777, 0.9386], ["Mg", 0.2727, 0.7645, 0.6669], ["O", 0.9674, 0.9937, 0.9097], ["Mg", 0.5261, 0.2547, 0.6946], ["Mg", 0.2929, 0.1709, 0.7593], ["O", 0.9506, 0.4006, 0.7752], ["Mg", 0.8482, 0.5876, 0.6401], ["Mg", 0.6647, 0.4355, 0.5983]]}, "definitions": "The barrier for holes is the channel's valence edge less the insulator's, and that for electrons is the insulator's conduction edge less the channel's. By our own rule, the glass's valence edge passes over one filled level for every 20 anions, which in oxides usually puts it 0.2 to 0.7 eV under the highest, and with nitrogen can put it further. Its conduction edge passes over up to as many empty levels that are spread over fewer than ten atoms.", "run_times": ["r²SCAN and HSE06 on the channel's crystal in our DFT code (8 atoms): 46 s on 16 vCPUs (Intel Xeon).", "melt, quench and vibrations of the glass with PET-MAD, 6 runs (132 atoms): 2,167 to 2,276 s each on 4 vCPUs (AMD EPYC).", "r²SCAN relaxation of the glass in our DFT code, 6 runs (132 atoms): 111 to 925 s each on 16 vCPUs (AMD EPYC, Intel Xeon).", "levels of the glass in our DFT code, once with HSE06 and twice with dielectric-dependent PBE0, 6 runs (132 atoms): 323 to 548 s each on 16 vCPUs (AMD EPYC).", "melt and quench of the insulator on the channel with PET-MAD, 10 runs (266 atoms): 1,329 to 1,703 s each on 16 vCPUs (AMD EPYC).", "r²SCAN relaxation of the stack in our DFT code, 10 runs (266 atoms): 196 to 544 s each on 16 vCPUs (AMD EPYC, Intel Xeon)."]}